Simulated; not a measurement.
{"formula": "BaCu13", "space_group": "Fm-3c", "property": "Bader charges", "method": {"name": "r²SCAN, with Bader's analysis of the density", "program": "our DFT code", "known_error": "In our tests on over 100 crystals, our DFT code's and VASP's mean charges of an element differed by 0.01 e in the median, and by about 0.3 e at most, in perchlorates, where our DFT code's match a calculation with all the electrons."}, "notes": ["Sites are numbered by element in the order of the structure's list, and are given only where an element's atoms differ by 0.05 e or more.", "A Bader charge is not an oxidation state: in a salt it's usually smaller, and in an alloy it also counts how the atoms share the space.", "Our own script averages the atoms' charges, and gives any maximum of the density on a bond between two like atoms of a non-metal or metalloid to those atoms.", "Electrons between the atoms, as in an electride, count as an atom's unless the density has a maximum there."], "values": {"mean_charges_e": {"Ba": 1.27, "Cu": -0.1}, "charges_of_unlike_sites_e": {"Cu1": -0.04, "Cu2": -0.1}, "mean_basin_volumes_Å3": {"Ba": 23.6, "Cu": 13.2}}, "structure": {"cell": {"a": 11.605}, "sites": [["Ba", "8a", 0.25, 0.25, 0.25], ["Cu", "8b", 0, 0, 0], ["Cu", "96i", 0, 0.1142, 0.1792]], "relaxed_in": "r²SCAN", "starting_structure": "a calculated one from the Materials Project"}, "ground_state": {"method": "r²SCAN", "program": "our DFT code", "energy_above_hull_meV_per_atom": 0, "magnetic_order": "none"}, "run_times": {"this_property": ["Our DFT code, r²SCAN single point with Bader charges (28 atoms, 6×6×6 k-mesh): 83 s on 4 vCPUs (AMD EPYC)."]}}